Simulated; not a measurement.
{"formula": "BaNd2CoS5", "space_group": "I4/mcm", "property": "magnetic ground state among collinear orders", "method": {"name": "r²SCAN", "program": "our DFT code", "known_error": "On insulators without a U in our tests, it told rightly whether a magnet has a net moment or is an antiferromagnet in 124 of 135, missed measured ordered moments by 0.4 μB on average, and gave an order to 9 of 22 that really have none. Its competing phases and elements may have used one too. Put on one zero, their energies agreed within 0.13 meV per atom in nine of ten, but about one magnetic run in fifty ended in another state."}, "notes": ["The moments are spins alone, and a site's is that within a sphere whose radius is about 0.4 of its atom's shortest bond.", "A label such as S2 counts that element's sites, in the structure's order.", "Nd is calculated as trivalent, with its 4f electrons held in the core, so their moment and levels are left out. Its PAW file is pslibrary's, regenerated with an added f projector that was set by agreement with VASP."], "caution": "Some of these results are doubtful; see the notes after them.", "structure": {"cell": {"a": 7.869, "c": 13.562}, "sites": [["Ba", "4a", 0, 0, 0.25], ["Nd", "8h", 0.163, 0.663, 0], ["Co", "4b", 0, 0.5, 0.25], ["S", "4c", 0, 0, 0], ["S", "16l", 0.1464, 0.6464, 0.3647]], "relaxed_in": "r²SCAN", "starting_structure": "a measured one from the Crystallography Open Database"}, "values": {"magnetic_order_without_4f_moments": "antiferromagnetic", "kind_of_order_is_decided_in_this_method": true, "net_moment_without_4f_moments_μB_per_formula_unit": 0.0, "site_moments_without_4f_moments_μB": {"Co": [2.26, -2.26], "S2": [0.06, -0.06]}, "list_of_orders": [{"order": "the ground state's order (spins opposed in all of the Co–Co pairs at 5.56 Å and all at 6.78 Å)", "energy_meV_per_magnetic_atom": -15.2}, {"order": "spins opposed in half of the Co–Co pairs at 5.56 Å and all at 6.78 Å", "energy_meV_per_magnetic_atom": -10.3}, {"order": "spins opposed in all of the Co–Co pairs at 5.56 Å and none at 6.78 Å", "energy_meV_per_magnetic_atom": -8.8}, {"order": "spins opposed in half of the Co–Co pairs at 5.56 Å and half at 6.78 Å", "energy_meV_per_magnetic_atom": -7.8}, {"order": "parallel spins", "energy_meV_per_magnetic_atom": 0}]}, "ground_state": {"method": "r²SCAN", "program": "our DFT code", "energy_above_hull_meV_per_atom": 5}, "notes_on_the_results": {"notes": ["By their coarse meshes of k-points, the list's energies can be several meV off.", "Spins are opposed in all of the Co–Co pairs at 5.56 Å and in all at 6.78 Å. The spins form alternating (101) layers, 3.4 Å apart.", "This is the lowest state found from eight collinear starts. The list's distances and energies, per Co, are from rougher runs with fewer k-points, on the structure relaxed from parallel spins. With the full k-points, and relaxed only where that promised a gain, this state lies 15.2 meV per Co below parallel spins. Relaxing this order promised next to no gain, so its structure is the one to which the parallel start relaxed. The list leaves out further states, from −5.9 up.", "Without a U, the gap in r²SCAN of a compound with moments on an open d shell can be several times too narrow."]}}